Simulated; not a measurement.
{"material": "amorphous Ga₀.₇Ba₀.₃O₁.₃₅ on GaN", "family": "amorphous insulators on GaN and silicon carbide", "design": {"channel": "GaN", "host": "Ga", "guest": "Ba", "share": 0.3, "nitrogen": 0}, "what": "band alignment of amorphous Ga₀.₇Ba₀.₃O₁.₃₅ on GaN(0001)", "method": "The line-up is the mean of 10 stacks in r²SCAN, and the insulator's edges are the median of 6 vibrating cells in dielectric-dependent PBE0. All were quenched with the learned potential PET-MAD. The channel's edges are HSE06's, with spin–orbit coupling. The code is our DFT code, but for the channel's lattice and spin–orbit shift and the permittivity, which are VASP's. The interfaces are abrupt, with no interlayer. A stack has a gap if r²SCAN gives it over 0.3 eV at its one k-point. The others are averaged in, and the barriers are unsound if they are the majority. The optical permittivity is from r²SCAN in VASP.", "check_against_measurements": {"summary": "Barriers for holes were compared with 18 photoemission values from three groups, mostly of simple oxides on GaN. A change of insulator within one group's values was 0.63 eV off, against 1.03 eV for predicting no change, but among the metal oxides alone it was hardly better than predicting no change. Barriers for electrons failed the same check (1.6 eV off, no better than no change), and oxynitrides, the interface's own dipole and the other properties are unchecked.", "properties": {"barrier for holes": {"bar": "missed, with an error in a change of 0.63 eV, where 0.5 was allowed and predicting no change gives 1.03", "least_change_taken_as_resolved": "0.65 eV"}}, "failed": {"barrier for electrons": "an error in a change of 1.63 eV, against a bar of 0.50 and 1.60 for predicting no change"}}, "known_limit": "Against 12 measured cases on GaN and SiC, ten of this method's conduction edges were within about 0.8 eV, as often high as low. MgO's was about 3 eV too low, and that of an oxide of Al and Ti 1.5 eV too high. So a change in the barrier for electrons between insulators was no better than predicting none.", "caveats": ["By our own rule, a cell is partly crystallised if its cations' strongest Bragg peak is over half a perfect crystal's. Glassy ones have 0.15 to 0.4 of it, and some lie between.", "The hybrid's gaps of these glasses can miss those of real films by about 2 eV either way. Silica's is 9.9 eV against a measured 8.9 (Afanas'ev and Stesmans, 2000), and MgO's barriers on GaN are 2.3 eV for holes and 0.1 for electrons, against a measured 1.2 and 2.8 (Supardan and colleagues, 2019)."], "against_photoemission": "This very pair wasn't compared. In the check's Ga₂O₃ on GaN, the insulator's conduction edge over the channel's valence edge is 0.38 eV below one group's measured value, and the barrier for holes is within 0.1 eV of one group's measured value. This design may miss by another amount.", "percent_of_stacks_with_a_gap": 100.0, "channel_gap_ev": 3.154, "values": {"electron_barrier_ev": 0.942, "hole_barrier_ev": 0.969, "insulator_gap_ev": 5.065, "density_g_cm3": 4.958, "optical_permittivity": 3.205}, "standard_errors_of_sampling": {"electron_barrier_ev": 0.144, "hole_barrier_ev": 0.154, "insulator_gap_ev": 0.093, "density_g_cm3": 0.044, "optical_permittivity": 0.032}, "partly_crystallised_but_counted_with_the_rest": {"stacks": "0 of 10", "cells_of_the_glass": "0 of 6"}, "definitions": "The barrier for holes is the channel's valence edge less the insulator's, and that for electrons is the insulator's conduction edge less the channel's. By our own rule, the glass's valence edge passes over one filled level for every 20 anions, which in oxides usually puts it 0.2 to 0.7 eV under the highest, and with nitrogen can put it further. Its conduction edge passes over up to as many empty levels that are spread over fewer than ten atoms.", "run_times": ["r²SCAN and HSE06 on the channel's crystal in our DFT code (4 atoms): 11 s on 16 vCPUs (Intel Xeon).", "melt, quench and vibrations of the glass with PET-MAD, 6 runs (113 atoms): 2,467 to 2,678 s each on 4 vCPUs (AMD EPYC).", "r²SCAN relaxation of the glass in our DFT code, 6 runs (113 atoms): 236 to 598 s each on 16 vCPUs (AMD EPYC, Intel Xeon).", "levels of the glass in our DFT code, once with HSE06 and twice with dielectric-dependent PBE0, 6 runs (113 atoms): 511 to 1,018 s each on 16 vCPUs (AMD EPYC, Intel Xeon).", "melt and quench of the insulator on the channel with PET-MAD, 10 runs (297 atoms): 653 to 1,509 s each on 16 vCPUs (AMD EPYC).", "r²SCAN relaxation of the stack in our DFT code, 10 runs (387 atoms): 439 to 1,197 s each on 16 vCPUs (Intel Xeon)."]}